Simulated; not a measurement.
{"formula": "BaTb2O4", "space_group": "Pnma", "property": "refractive index and optical absorption", "method": {"name": "r²SCAN by independent particles, moved to HSE06's gap, without excitons, local fields, phonons or spin–orbit coupling", "program": "our DFT code"}, "notes": ["The 4f electrons of Tb are held in the core, so every transition from or to them is missing, and the real crystal can absorb light below these onsets.", "The remaining notes are on the crystal's structure and ground state.", "Tb is calculated as trivalent, with its 4f electrons held in the core, so their moment and levels are left out. Its PAW file is pslibrary's, regenerated with an added f projector that was set by agreement with VASP.", "Tb's filled 4f level can really lie above the anions' bands, and narrow the gap greatly.", "The gap in r²SCAN is usually too narrow, unless a real 4f level lies inside it."], "caution": "The crystal's structure or ground state is in some doubt; see the notes after the results.", "values": {"refractive_index_at_long_wavelengths": 1.96, "electronic_permittivity": 3.84, "refractive_index_at_589_nm": 1.99, "refractive_index_at_589_nm_by_polarisation": {"along a": 1.98, "along b": 2.01, "along c": 1.99}, "birefringence_at_long_wavelengths": 0.027, "birefringence_at_589_nm": 0.029, "abbe_number": 42, "onset_of_direct_absorption_at_1_per_μm_eV": 5.3, "onset_above_band_gap_eV": 0.58, "onset_of_direct_absorption_at_10_per_μm_eV": 6.38, "direct_absorption_at_589_nm_per_μm": 0, "efficiency_of_an_ideal_solar_cell_0.5_μm_thick_by_direct_absorption_percent": 0.0}, "structure": {"cell": {"a": 10.44, "b": 3.476, "c": 12.169}, "sites": [["Ba", "4c", 0.2473, 0.25, 0.1487], ["Tb", "4c", 0.0749, 0.25, 0.3889], ["Tb", "4c", 0.0775, 0.25, 0.8904], ["O", "4c", 0.0706, 0.25, 0.5747], ["O", "4c", 0.29, 0.25, 0.8391], ["O", "4c", 0.3831, 0.25, 0.5183], ["O", "4c", 0.482, 0.25, 0.2827]], "relaxed_in": "r²SCAN", "starting_structure": "a calculated one from the Materials Project"}, "ground_state": {"method": "r²SCAN", "program": "our DFT code", "energy_above_hull_meV_per_atom": 0, "magnetic_order_without_4f_moments": "none"}, "notes_on_the_results": {"notes": ["Every transition is moved up by 0.96 eV, which makes the least direct gap 4.72 eV, as in HSE06. That is also its band gap.", "The transition across r²SCAN's least direct gap, at Γ, is forbidden or nearly so: its Kane energy 2|p|²/m is under 0.01 eV. The first transition at that point whose mean Kane energy is 1 eV or more lies 1.05 eV higher.", "Direct absorption that is under 1 per μm, but can still matter in a thick piece, begins at the least direct gap of 4.72 eV.", "Some polarisation reaches 1 per μm at 5.25 eV, and at 5.46 eV all of them do, a spread of 0.21 eV. By axis, it is first reached at 5.46 eV along a, 5.26 eV along b and 5.25 eV along c.", "Up to 12 eV, the mean ε₂, smoothed, has a peak of 5.4 at 8.2 eV.", "The onsets share the error of HSE06's gap. In our tests on crystals other than halides to which it gave 4 to 6 eV, HSE06 missed 14 measured band gaps by 0.4 eV on average, nearly always too narrow, and 28 edges of absorption by as much, either way.", "The remaining notes are on the crystal's structure and ground state.", "Learned potentials relaxed some other structures of this formula and put them higher, and DFT didn't calculate them, so one may still be lower."], "on_the_method": {"known_error": "We have no test with 4f electrons held in the core, and in our tests on 54 other crystals with direct gaps over 1.2 eV, it missed the refractive index measured below the gap by 3% on average."}}, "run_times": {"this_property": ["Our DFT code, HSE06 single point with band energies (28 atoms, 12 k-points, bands at 5 k-points): 3.4 min on 16 vCPUs (AMD EPYC).", "Our DFT code, r²SCAN single point with independent-particle optics, 2 runs (28 atoms, 40 k-points): 55 s (1 k-point for the optics, 111 empty bands) and 18 min (151 empty bands) on 4 vCPUs (AMD EPYC).", "Together these used 2.2 vCPU-hours."]}}